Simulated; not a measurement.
{"formula": "YbHf2Ir3", "space_group": "P4/mmm", "property": "orbital make-up of the electronic states", "method": {"name": "r²SCAN, with Löwdin's projections of the states", "program": "our DFT code", "known_error": "In our tests on 61 crystals, our DFT code and VASP agreed within 0.05 eV on a centre and 1 point on a share nine times in ten, but another choice of orbitals often changes a share by 10 to 60% of itself, and typically moves a centre by 0.1 eV, or by 0.3 for an early metal's d and 0.7 for a metal's p."}, "notes": ["Our DFT code projects the states on free atoms' orbitals, made orthogonal by Löwdin's method, and our own script averages over energy, so counts and shares are approximate.", "The values leave out spin–orbit coupling.", "The remaining notes are on the crystal's structure and ground state.", "r²SCAN binds trivalent Yb too weakly, by about 0.6 eV for each Yb atom beyond its usual error, and divalent YbCl₂ by 0.4, in our tests against measurement. It also puts Yb's filled 4f levels too high, which narrows the gap of a compound of divalent Yb or closes it."], "caution": "The crystal's structure or ground state is in some doubt; see the notes after the results.", "structure": {"cell": {"a": 3.216, "c": 10.552}, "sites": [["Yb", "1a", 0, 0, 0], ["Hf", "2g", 0, 0, 0.3373], ["Ir", "1d", 0.5, 0.5, 0.5], ["Ir", "2h", 0.5, 0.5, 0.1949]], "relaxed_in": "r²SCAN", "starting_structure": "a guess, made by putting other elements into another crystal's structure, and relaxing or resizing it with learned potentials"}, "values": {"filled_shells": null, "shares_at_the_fermi_level_percent": null}, "ground_state": {"method": "r²SCAN", "program": "our DFT code", "energy_above_hull_meV_per_atom": 20, "magnetic_order": "antiferromagnetic"}, "notes_on_the_results": {"notes": ["A run for this analysis departs from the ground state's: a moment differs by 0.62 μB. So one of the two isn't converged, or they are in different states. For that reason its figures, which follow, don't count as the crystal's values. Filled states per atom, of the shells that this analysis covers, with their centre, and in brackets their mean energies around the 10% and the 90% mark: Yb 5d, 2.0 electrons at −2.96 eV (−5.67 to −0.82); Yb 4f, 13.6 electrons at −0.58 eV (−1.00 to −0.22); Hf 5d, 2.9 electrons at −3.87 eV (−5.76 to −1.35); Ir 5d, 8.0 electrons at −3.34 eV (−5.08 to −1.70). Energies are from the Fermi level, and states are counted down to −12 eV, or −17 for Yb 5d and Hf 5d. A shell may have gaps between its marks, and a little weight in a distant band can pull either one far out. The d shell of Yb is wide enough to take in part of its neighbours' states, so its count can be too high.", "A run for this analysis departs from the ground state's: a moment differs by 0.62 μB. So one of the two isn't converged, or they are in different states. For that reason its figures, which follow, don't count as the crystal's values. States at the Fermi level, per eV and per atom of each element: Yb 5d 0.185, Yb 4f 2.616, Hf 5d 0.308 and Ir 5d 0.417. So the states there are 4% Yb 5d, 52% Yb 4f, 12% Hf 5d, 25% Ir 5d and 7% in other orbitals. The d shell of Yb is wide enough to take in part of its neighbours' states, so its share can be too high. All the states, of both spins, per eV and atom: 0.839 at the Fermi level. Below it they average 1.910 over 0.3 eV and 1.842 over 1.5 eV, and above it 0.773 and 0.786. Within 1.5 eV of the Fermi level, and averaged over about 0.1 eV, that density is highest (4.42) at −0.70 eV, and stays above half of that from −0.83 to −0.48 eV. It is lowest (0.48) at the lower end of that range.", "The remaining notes are on the crystal's structure and ground state.", "DFT often gives a metal weak moments that the real one lacks, so this one's may not be real.", "Spin–orbit coupling takes the ground state's density of states at the Fermi level from 0.84 to 1.11 per eV per atom. So large a change may come from a sharp peak, and is then unreliable."]}, "run_times": {"this_property": ["Our DFT code, r²SCAN single point with density of states, 2 runs (12 atoms, 1,600-point k-mesh for the density of states, spin-polarised): 3.3 min (867 k-points) and 5.1 min (363 k-points) on 16 vCPUs (Intel Xeon)."]}}